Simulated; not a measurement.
{"formula": "B4C", "space_group": "R-3m", "property": "relaxed structure and ground state", "method": {"name": "optB86b-vdW", "program": "VASP 6.6.1", "in_general": "The crystal is relaxed with density functional theory in VASP, a plane-wave PAW code, using optB86b-vdW, a nonlocal van der Waals functional, with spin. DFT starts from a learned potential's guess (PET-MAD or PET-OMat) where that lies near the starting structure, and from the starting structure too where the guess goes far. A few collinear magnetic orders are tried wherever a moment survives, and the relaxation keeps the starting symmetry unless such an order lowers it. All this is at 0 K, for perfectly ordered crystals, without zero-point energy, spin–orbit coupling or a Hubbard U. VASP gives the energies, forces and stresses, and our own optimiser moves the atoms and the cell, with the stress corrected for the finite cutoff.", "caveats": ["This is the ideal B₁₂(CCC) structure that was first published. Real boron carbide has mostly B₁₁C icosahedra and C–B–C chains, and a model of that is calculated apart."]}, "values": {"volume_Å3_per_atom": 7.42, "density_g_per_cm3": 2.47, "formation_energy_eV_per_atom": -0.044, "band_gap_eV": 1.54, "least_direct_gap_eV": 1.57, "magnetic_order": "none"}, "structure": {"cell": {"a": 5.642, "c": 12.108}, "sites": [["B", "18h", 0.1081, 0.8919, 0.3859], ["B", "18h", 0.1657, 0.8343, 0.1406], ["C", "3a", 0, 0, 0], ["C", "6c", 0, 0, 0.1102]], "relaxed_in": "optB86b-vdW", "starting_structure": "a calculated one from the Materials Project", "before_relaxation": {"space_group": "R-3m", "cell": {"a": 5.634, "c": 12.077}, "sites": [["B", "18h", 0.108, 0.892, 0.3861], ["B", "18h", 0.1659, 0.8341, 0.1405], ["C", "3a", 0, 0, 0], ["C", "6c", 0, 0, 0.1099]]}}, "notes_on_the_results": {"notes": ["Relaxed B₄C: space group R-3m, 15 atoms in the primitive cell, 7.42 Å³ per atom, 2.47 g/cm³", "Neighbours: B1 has 6 B (1 at 1.71, 3 at 1.79 and 2 at 1.83 Å). B2 has 1 C at 1.66 Å and 5 B (2 at 1.76 and 3 at 1.79 Å). C1 has 2 C at 1.33 Å (180° apart). C2 has 1 C at 1.33 Å and 3 B at 1.66 Å.", "Formation energy: −0.044 eV per atom, from α-rhombohedral B (space group R-3m) and graphite (space group P6_3/mmc).", "Magnetism: no moments survive from a start with parallel spins.", "Band gap (optB86b-vdW): 1.54 eV, indirect, from a point near k = (0.33, 0, 0.29) to a point near k = (0.54, 0, 0.24). At their nearest, the two edges' k-points lie 0.27 Å⁻¹ apart. The least direct gap is 1.57 eV, at the zone-boundary point k = (0.5, 0, 0.5). Here k is in the reciprocal axes of the conventional cell."]}, "run_times": {"this_calculation": ["The learned potential PET-MAD, first guess at the structure, which DFT may not use (15 atoms): 11 s on 4 vCPUs (AMD EPYC).", "VASP, optB86b-vdW single point, 2 runs (15 atoms): 19 s (50 k-points, spin-polarised, light settings) and 28 s (243 k-points) on 32 vCPUs (AMD EPYC).", "The learned potential PET-OMat, finite-difference Hessian to precondition DFT's relaxation (15 atoms): 10 s on 4 vCPUs (AMD EPYC).", "VASP, optB86b-vdW relaxation (15 atoms, 50 k-points, 3 steps): 35 s on 32 vCPUs (AMD EPYC).", "VASP, optB86b-vdW single point with band energies (15 atoms, 80 k-points, bands at 114 k-points): 46 s on 32 vCPUs (AMD EPYC).", "Together these used 70 vCPU-minutes."]}}